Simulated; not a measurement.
{"formula": "Bi17W3O33", "space_group": "P1", "property": "a calculation that gave no result", "of": {"calculation": "a slab", "settings": {"faces": 3, "most_electrons": 3000, "hybrid_electrons": 1650, "states": true, "thickness": 12, "hybrid": true}, "face": "(0 1 0)", "cut": "2 of 2"}, "method": {"name": "a slab, for the crystal as relaxed in r²SCAN+U (U = 3 eV on W)", "program": "dft"}, "notes": ["The remaining notes are on the crystal's structure and ground state.", "The gap in r²SCAN+U may be too narrow, but a U on Mo or W can also open a gap in a crystal that is really a metal.", "The magnetic orders were compared without spin–orbit coupling, which is strong on W, and can change which is lowest.", "r²SCAN+U can choose the wrong magnetic order, or give one to a crystal that really has none.", "A U can give moments to a compound with one d electron that really has none, as it does the metal SrVO₃, and VO₂, whose ions really pair."], "caution": "Some of these results are doubtful; see the notes after them.", "structure": {"cell": {"a": 10.248, "b": 10.281, "c": 10.488, "alpha": 108.45, "beta": 116.67, "gamma": 101.93}, "sites": [["Bi", "1a", 0, 0, 0], ["Bi", "1a", 0.0059, 0.9226, 0.3333], ["Bi", "1a", 0.1036, 0.8092, 0.6952], ["Bi", "1a", 0.1793, 0.6388, 0.3768], ["Bi", "1a", 0.2459, 0.5183, 0.7436], ["Bi", "1a", 0.2762, 0.3974, 0.0684], ["Bi", "1a", 0.3161, 0.2892, 0.4146], ["Bi", "1a", 0.391, 0.2175, 0.772], ["Bi", "1a", 0.42, 0.113, 0.1349], ["Bi", "1a", 0.463, 1.0036, 0.483], ["Bi", "1a", 0.5116, 0.8774, 0.8059], ["Bi", "1a", 0.5788, 0.799, 0.1825], ["Bi", "1a", 0.6782, 0.5944, 0.8863], ["Bi", "1a", 0.6939, 0.5003, 0.2271], ["Bi", "1a", 0.7636, 0.4007, 0.5805], ["Bi", "1a", 0.8085, 0.2874, 0.9508], ["Bi", "1a", 0.9617, 0.103, 0.628], ["W", "1a", 0.0973, 0.71, 0.0374], ["W", "1a", 0.5822, 0.6849, 0.5153], ["W", "1a", 0.8817, 0.2153, 0.2666], ["O", "1a", 0.0489, 0.3205, 0.481], ["O", "1a", 0.0471, 0.9932, 0.7696], ["O", "1a", 0.0584, 0.1342, 0.2449], ["O", "1a", 0.0882, 0.7981, 0.4812], ["O", "1a", 0.1814, 0.9092, 0.0403], ["O", "1a", 0.188, 0.3014, 0.8036], ["O", "1a", 0.218, 0.8287, 0.2884], ["O", "1a", 0.2394, 0.1967, 0.1379], ["O", "1a", 0.2739, 0.6521, 0.6224], ["O", "1a", 0.2702, 0.6756, 0.0602], ["O", "1a", 0.3156, 0.1234, 0.5075], ["O", "1a", 0.3429, 0.965, 0.8388], ["O", "1a", 0.4043, 0.4221, 0.7263], ["O", "1a", 0.3754, 0.5313, 0.3481], ["O", "1a", 0.4486, 0.8072, 0.5428], ["O", "1a", 0.4546, 0.3053, 0.0885], ["O", "1a", 0.4934, 0.7258, 0.9363], ["O", "1a", 0.5019, 0.2171, 0.3921], ["O", "1a", 0.4965, 0.5665, 0.1371], ["O", "1a", 0.5542, 0.1023, 0.7419], ["O", "1a", 0.6731, 0.4005, 0.7214], ["O", "1a", 0.6363, 0.6999, 0.7202], ["O", "1a", 0.6522, 0.3864, 0.9829], ["O", "1a", 0.6914, 0.8184, 0.4868], ["O", "1a", 0.7298, 0.2709, 0.2805], ["O", "1a", 0.6798, 0.5389, 0.4786], ["O", "1a", 0.7683, 0.1136, 0.0283], ["O", "1a", 0.7717, 0.7331, 0.2146], ["O", "1a", 0.8009, 0.0281, 0.2525], ["O", "1a", 0.9382, 0.8066, 0.0477], ["O", "1a", 0.9558, 0.3826, 0.225], ["O", "1a", 0.9741, 0.6189, 0.8162], ["O", "1a", 0.9893, 0.561, 0.0582]], "relaxed_in": "r²SCAN+U (U = 3 eV on W)", "starting_structure": "a calculated one from the Alexandria database"}, "ground_state": {"method": "r²SCAN+U", "program": "dft", "energy_above_hull_meV_per_atom": 53, "magnetic_order": "ferromagnetic", "kind_of_order_is_decided_in_this_method": false}, "notes_on_the_results": {"notes": ["Those differ slightly, which adds to the error of any difference between the runs, and can by itself fail a check.", "The slab of (0 1 0) gave no values. A run needed more time or memory than it was given.", "The remaining notes are on the crystal's structure and ground state.", "The crystal's relaxation moved far from the starting structure.", "The magnetic order is undecided, since the lowest states are too close to rank with confidence. The spins lie 10.2 Å or more apart and hardly couple, so they would be paramagnetic at all but the lowest temperatures.", "The ground state's band edges weren't searched for again with spin–orbit coupling, so its gap with that may be too wide."]}, "run_times": {"this_calculation": ["The learned potential PET-OMat, first guess at the structure, which DFT may not use (53 atoms): 19 s on 4 vCPUs (AMD EPYC).", "The learned potential PET-OMat, screening and relaxations of candidate slabs, 8 runs: from 9 s (at most 96 atoms) to 16 min (at most 200 atoms, 14 faces) on 16 vCPUs, summing to 26 min.", "r²SCAN+U single point, 12 runs (spin-polarised): from 21 s (53 atoms, 12 k-points) to 22 min (159 atoms, 9 k-points, cell with vacuum) on 16 vCPUs, summing to 80 min.", "r²SCAN+U single point, 8 runs (spin-polarised): from 9.2 min (53 atoms, 288 k-points) to 92 min (159 atoms, 36 k-points, cell with vacuum) on 32 vCPUs (Intel Xeon), summing to 4.5 h.", "r²SCAN+U single point, out of memory (159 atoms, 36 k-points, spin-polarised, cell with vacuum): 25 s on 32 vCPUs (Intel Xeon).", "r²SCAN+U relaxation in a fixed cell, 3 runs (spin-polarised): from 2.4 min (53 atoms, 12 k-points, 9 steps) to 14 min (106 atoms, 4 k-points, cell with vacuum, 12 steps) on 16 vCPUs (Intel Xeon), summing to 23 min.", "r²SCAN+U relaxation in a fixed cell (159 atoms, 9 k-points, spin-polarised, cell with vacuum, 24 steps): 46 min on 32 vCPUs (Intel Xeon).", "r²SCAN+U single point with band energies, 2 runs (spin-polarised): 37 s (53 atoms, 8 k-points, bands at 1 k-point) and 31 min (159 atoms, 9 k-points, bands at 14 k-points, cell with vacuum) on 16 vCPUs (Intel Xeon).", "r²SCAN+U single point (159 atoms, 4 k-points, spin-polarised, cell with vacuum): 44 min on 32 vCPUs (Intel Xeon).", "HSE06 single point with band energies, 2 runs (53 atoms, 8 k-points, bands at 3 k-points, spin-polarised): 2.8 to 4.5 min each on 32 vCPUs.", "PBEsol+U single point, 2 runs (53 atoms, 8 k-points, spin-polarised): 19 s each on 16 vCPUs (AMD EPYC).", "PBEsol+U search for the lowest filling of the orbitals (53 atoms, 8 k-points, spin-polarised, light settings): 3.1 min on 16 vCPUs (AMD EPYC).", "Together these used 242 vCPU-hours."]}}